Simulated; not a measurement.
{"formula": "MgB12", "space_group": "Fm-3m", "property": "band gap under pressure", "method": {"name": "r²SCAN, from cells of slightly less and more volume with the shape and atoms relaxed, at 0 K", "program": "dft", "known_error": "In our tests of r²SCAN on nine mostly stiff crystals without moments, the gap's dE/d ln V was on average 1.0 eV from the measured one and its dE/dP 7 meV per GPa, though a soft crystal's error per GPa can be many times that."}, "caution": "Some of these results are doubtful; see the notes after them.", "structure": {"cell": {"a": 7.421}, "sites": [["Mg", "4a", 0, 0, 0], ["B", "48i", 0.5, 0.1687, 0.1687]], "relaxed_in": "r²SCAN", "starting_structure": "a calculated one from the Open Quantum Materials Database"}, "values": {"gap_slope_with_pressure_meV_per_GPa": -5.7, "gap_slope_with_log_volume_eV": 1.19, "least_direct_gap_slope_with_log_volume_eV": -0.12, "hydrostatic_bulk_modulus_GPa": 209}, "ground_state": {"method": "r²SCAN", "program": "dft", "energy_above_hull_meV_per_atom": 90, "band_gap_eV": 0.56, "magnetic_order": "none"}, "notes_on_the_results": {"notes": ["With 2% less and more volume (steps of 0.02 in ln V), and the shape and atoms relaxed, the pressure changes by +4.33 and −4.03 GPa, which is a bulk modulus of 209 GPa.", "The r²SCAN gap changes by −24 meV when squeezed and by +23 meV when stretched, so dE/d ln V is 1.19 eV and dE/dP is −5.7 meV per GPa.", "The least direct gap changes by +3 meV when squeezed and by −2 meV when stretched, so its dE/d ln V is −0.12 eV and its dE/dP is 0.6 meV per GPa.", "A slope of under 1 eV in the volume is within the method's error, so even its sign is unsure.", "The remaining notes are on the crystal's structure and ground state.", "At its size, the gap in r²SCAN is typically 20 to 40% too narrow, by our tests, and can be under half the real one."]}, "run_times": {"this_property": ["r²SCAN relaxation in a fixed cell, 3 runs (13 atoms, 7×7×7 k-mesh): from 5 s (1 step) to 11 s (3 steps) on 4 vCPUs (AMD EPYC), summing to 23 s.", "r²SCAN single point with band energies, 3 runs (13 atoms, 6×6×6 k-mesh, bands at 21 k-points): 5 to 7 s each on 4 vCPUs (AMD EPYC), summing to 17 s.", "Together these used 2.7 vCPU-minutes."]}}